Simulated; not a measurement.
{"formula": "RbCdCl3", "space_group": "Pnma", "property": "point defect", "of": {"defect": "Mn on Cd's site"}, "method": {"name": "HSE06 supercell at one k-point, with the atoms held where r²SCAN+rVV10 left them after a search in PBEsol, and corrected for its size", "program": "VASP 6.6.1, with our DFT code for the band gap and the permittivities, and pydefect 0.10.1 for the correction", "known_error": "Twelve levels of V to Ni in five semiconductors, none an oxide or halide, lay 0.2 eV too near the valence band on average and up to 0.75."}, "notes": ["Charges from +3 to −1 were calculated, in a supercell of 60 atoms whose images lie 9.7 Å apart. There, at one mean-value k-point, away from Γ, VASP relaxed 29 defect structures with PBEsol, and then, with r²SCAN+rVV10, the best at each charge that the defect held. A relaxation stops, often at its first step in the second functional, once it is predicted to gain under 4 meV more in the first or 8 meV in the second, and that gain is counted. One that runs out of steps may have up to 50 meV left. The size correction (after Kumagai and Oba) uses a static permittivity of 5.5 to 7.6 by axis.", "VASP then ran HSE06 on five of the defect's structures and on the perfect cell, with the atoms held. Those are the states that were stable in r²SCAN or might become so, with any other spin that lay lowest in PBEsol but that neither of the two could hold, and the hybrid hasn't tested any other charge. The valence-band top is the perfect cell's highest level, moved by r²SCAN's step from its k-point to the true top, and the gap of 5.1 eV is HSE06's by our DFT code.", "Only the nearest neighbours are listed, so longer bonds may be left out.", "The remaining notes are on the crystal's structure and ground state.", "The gap of a halide in r²SCAN+rVV10 is typically 25 to 35% too narrow, by our tests."], "caution": "Some of these results are doubtful; see the notes after them.", "structure": {"cell": {"a": 8.882, "b": 4.017, "c": 14.893}, "sites": [["Rb", "4c", 0.0745, 0.25, 0.1736], ["Cd", "4c", 0.334, 0.25, 0.9434], ["Cl", "4c", 0.2125, 0.25, 0.7909], ["Cl", "4c", 0.331, 0.25, 0.5043], ["Cl", "4c", 0.4737, 0.25, 0.1012]], "relaxed_in": "r²SCAN+rVV10", "starting_structure": "a measured one from the Crystallography Open Database"}, "values": {"host_band_gap_eV": 5.12, "stable_charges": [2, 1, 0], "transition_levels": [{"charges": "+2/+1", "above_valence_band_eV": 0.06, "below_conduction_band_eV": 5.06}, {"charges": "+1/0", "above_valence_band_eV": 1.07, "below_conduction_band_eV": 4.04}]}, "ground_state": {"method": "r²SCAN+rVV10", "program": "our DFT code", "energy_above_hull_meV_per_atom": 0, "magnetic_order": "none"}, "notes_on_the_results": {"notes": ["As the Fermi level rises through the gap, the defect's charge goes from +2 to +1, then 0. (+2/+1) lies 0.06 eV above the valence-band top and 5.06 eV below the conduction-band bottom. (+1/0) lies 1.07 eV above the valence-band top and 4.04 eV below the conduction-band bottom. No negative state was found to be stable in the gap.", "Counting from the valence-band top, the study from r²SCAN+rVV10's energies, in the same gap, has (+2/+1) at 0.47 eV; (+1/0) at 1.42 eV.", "At a charge of +2, with three unpaired electrons and 89% of the atoms' spin on one Mn, it has 6 Cl at 2.24 to 2.33 Å, where Cd had 6 Cl at 2.52 to 2.72 Å. At a charge of +1, with four unpaired electrons and 96% of the atoms' spin on one Mn, it has 6 Cl at 2.25 to 2.54 Å, where Cd had 6 Cl at 2.52 to 2.72 Å. At a charge of 0, with five unpaired electrons and 97% of the atoms' spin on one Mn, it has 6 Cl at 2.40 to 2.63 Å, where Cd had 6 Cl at 2.52 to 2.72 Å.", "In HSE06 some of the charge is in a band at a charge of +3 and −1, so those are left out.", "Where Mn has a partly filled d or f shell, its levels are less sure, since its structures and spins come from semilocal functionals, and a hybrid too can misplace such a shell. That near the valence-band top, and at so high a charge, (+2/+1) may not lie in the gap at all, given the error of the correction for the cell's size.", "In the study in r²SCAN, the last hole at a charge of +2 is bound hardly more deeply, if at all, than one that traps itself in the perfect crystal, which gains 0.77 eV with its self-interaction avoided. So it may belong or pass to the host, and that charge may not be stable. HSE06 often makes so wide a gap too narrow, by a few tenths of an eV or, in the widest, by over 2 eV, so levels may lie further from one edge or both than is given, and one just inside the true gap may be missed.", "The remaining notes are on the crystal's structure and ground state.", "Learned potentials relaxed some other structures of this formula and put them higher, and DFT didn't calculate them, so one may still be lower."]}, "run_times": {"this_property": ["Our DFT code, r²SCAN single point, 2 runs (20 atoms): 18 s (20 k-points) and 30 s (84 k-points) on 4 vCPUs (AMD EPYC).", "Our DFT code, r²SCAN single point with band energies, 2 runs (20 atoms, 20 k-points): 10 s (bands at 22 k-points) and 18 s (bands at 61 k-points) on 16 vCPUs (AMD EPYC).", "Our DFT code, HSE06 single point with band energies (20 atoms, 18 k-points, bands at 2 k-points): 2.5 min on 16 vCPUs (AMD EPYC).", "Our DFT code, r²SCAN single point with band energies (20 atoms, 32 k-points, bands at 4 k-points): 23 s on 4 vCPUs (AMD EPYC).", "Our DFT code, r²SCAN DFPT Γ-point phonons, permittivity and Born charges with their ground state (20 atoms, 20 k-points, further k-points of its own for the field's response): 61 s on 16 vCPUs (AMD EPYC).", "pydefect, finite-size charge corrections, 33 runs: 2 to 3 s each on 4 vCPUs, summing to 72 s.", "Its runs, timed or not, include those on the perfect crystal, and the semilocal search for the defect's structures."]}}